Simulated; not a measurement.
{"formula": "Na4LiFeF8", "space_group": "Cmmm", "property": "relaxed structure and formation energy", "method": {"name": "r²SCAN+U (U = 2.5 eV on Fe)", "program": "dft", "known_error": "On oxides and halides with a U in our tests, it missed measured formation enthalpies by 0.03 eV per atom and volumes by 1% on average. Its competing phases and elements may have used any of our builds. Put on one zero, their energies agreed within 0.13 meV per atom in nine of ten, but about one magnetic run in fifty ended in another state."}, "notes": ["A learned potential took the relaxation's first steps, and DFT finished it. No distortion of lower symmetry was looked for, except any that an order of spins or orbitals brings, so the crystal may be unstable against one.", "The hull is built from a list of measured and predicted phases of these elements, in the same method. Most of those were relaxed by a learned potential and then loosely by DFT, which in a few left the potential's cell as it was.", "The energies of the metals with a U, and of O₂, F₂ and Cl₂, each have a shift that is fitted to measured formation enthalpies.", "In our tests on fluorides of Cr and Co, the method favoured the metal's higher valence by about 0.2 eV per metal atom, which bears on the energy above the hull.", "A label such as F1 counts that element's sites, in the structure's order.", "The formation energy is relative to bcc Na, bcc Li, Fe's fitted energy and F₂'s fitted energy.", "Our list of phases has no other structure of this formula, so none was compared.", "In our tests on five chlorides and bromides, the gap in r²SCAN with a U was up to 1.5 eV too narrow. We have tested no fluoride, whose gap may be several eV too narrow.", "r²SCAN+U can choose the wrong magnetic order, or give one to a crystal that really has none."], "caution": "Some of these results are doubtful; see the notes after them.", "values": {"formation_energy_eV_per_atom": -2.908, "energy_above_hull_meV_per_atom": 43, "band_gap_eV": 3.77, "gap_is_direct": false, "least_direct_gap_eV": 4.47, "density_g_per_cm3": 2.72, "volume_Å3_per_atom": 13.38, "magnetic_order": "ferromagnetic", "kind_of_order_is_decided_in_this_method": false, "net_moment_μB_per_formula_unit": 5.0, "dimensions_of_bonding": 3, "is_polar": false, "nearest_neighbours_Å": {"Li–F": 1.91, "Fe–F": 1.94, "Na–F": 2.25}, "neighbours": {"Na": "6 F (2 at 2.25, 2 at 2.29 and 2 at 2.35 Å) [NaF₆ octahedron, angles 73 to 109°]", "Li": "6 F (2 at 1.91 and 4 at 2.19 Å, the nearest two 180° apart) [LiF₆ octahedron, uneven bonds, angles 74 to 106°]", "Fe": "6 F (4 at 1.94 and 2 at 1.96 Å) [FeF₆ octahedron, angles 86 to 94°]", "F1": "1 Li at 1.91 Å and 4 Na at 2.25 Å", "F2": "1 Fe at 1.96 Å and 4 Na at 2.35 Å", "F3": "1 Fe at 1.94 Å, 1 Li at 2.19 Å and 2 Na at 2.29 Å"}, "shortest_distances_of_other_pairs_Å": {"Na–Na": 3.01, "Na–Li": 3.17, "Li–Fe": 3.17, "Na–Fe": 3.25}, "lowest_mixture_of_other_formulas": [{"formula": "Na3FeF6", "space_group": "P2_1/c", "share_of_atoms": 0.714, "formation_energy_eV_per_atom": -2.903}, {"formula": "LiF", "space_group": "Fm-3m", "share_of_atoms": 0.143, "formation_energy_eV_per_atom": -3.182, "structure_is_from": "the Materials Project"}, {"formula": "NaF", "space_group": "Fm-3m", "share_of_atoms": 0.143, "formation_energy_eV_per_atom": -2.962, "structure_is_from": "the Materials Project"}], "energy_above_that_mixture_meV_per_atom": 43}, "structure": {"cell": {"a": 6.54, "b": 9.032, "c": 6.344}, "sites": [["Na", "8m", 0.25, 0.25, 0.2373], ["Li", "2a", 0, 0, 0], ["Fe", "2d", 0, 0, 0.5], ["F", "4i", 0, 0.2117, 0], ["F", "4j", 0, 0.2172, 0.5], ["F", "8o", 0.2015, 0, 0.2764]], "relaxed_in": "r²SCAN+U (U = 2.5 eV on Fe)", "before_relaxation": {"source": "a calculated one, made by putting other elements into a structure from the Materials Project or the Crystallography Open Database and relaxing it with the learned potential PET-OMat", "space_group": "Cmmm", "cell": {"a": 6.503, "b": 9.256, "c": 6.573}, "sites": [["Na", "8m", 0.25, 0.25, 0.2378], ["Li", "2a", 0, 0, 0], ["Fe", "2d", 0, 0, 0.5], ["F", "4i", 0, 0.2085, 0], ["F", "4j", 0, 0.2134, 0.5], ["F", "8o", 0.2049, 0, 0.2806]]}}, "notes_on_the_results": {"notes": ["Another state ties with parallel spins, which are shown by convention.", "The lowest orders that were compared lie within 1 meV per magnetic atom of each other, so in this method the crystal would order only below about 10 K, if at all, unless other pairs of spins couple more strongly.", "Through its 6 F, Na shares edges with 4 Na, 2 Li and 2 Fe, and corners with 6 Na (Na–F–Na 160 to 166°). Through its 6 F, Li shares edges with 8 Na and 2 Fe. Through its 6 F, Fe shares edges with 8 Na and 2 Li.", "The magnetic order is undecided, since the lowest states are too close to rank with confidence.", "The gap depends on the order: in r²SCAN+U and on the same k-points, another state, with opposed spins and no net moment, has a gap that is 0.07 eV wider.", "Occupations of the d shells' natural orbitals, out of 1 for each spin, with U = 2.5 eV on Fe: Fe, majority 1.00 × 2, 0.99 × 3 and minority 0.22, 0.20, 0.08 × 2, 0.07.", "The band gap runs from the top of the valence bands at Γ in the majority spin to the bottom of the conduction bands at Γ in the other. The least direct gap within one spin lies at the zone-boundary point k = (0, 0, 0.5). Here k is in the reciprocal axes of the conventional cell."]}, "run_times": {"relaxation_and_ground_state": ["r²SCAN+U single point, 8 runs (spin-polarised): from 11 s (14 atoms, 48 k-points, light settings) to 24 s (28 atoms, 24 k-points, light settings) on 4 vCPUs (Intel Xeon), summing to 2.4 min.", "r²SCAN+U single point, 5 runs (spin-polarised): from 8 s (28 atoms, 24 k-points, light settings) to 32 s (28 atoms, 128 k-points) on 16 vCPUs (Intel Xeon), summing to 75 s.", "r²SCAN+U relaxation (14 atoms, 48 k-points, spin-polarised, 5 steps): 10 s on 16 vCPUs (Intel Xeon).", "r²SCAN+U single point, 2 runs (14 atoms): 13 s (36 k-points, light settings) and 28 s (48 k-points, spin-polarised) on 4 vCPUs (Intel Xeon).", "r²SCAN+U single point with band energies, 3 runs (14 atoms, 256 k-points, spin-polarised): from 12 s (bands at 28 k-points) to 21 s (bands at 76 k-points) on 16 vCPUs (Intel Xeon), summing to 50 s.", "Together these used 48 vCPU-minutes."]}}